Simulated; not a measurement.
{"formula": "CsLiN2H4S2O6", "space_group": "P-1", "property": "phonon spectrum", "method": {"name": "harmonic phonons by finite displacements in r²SCAN", "program": "The DFT code for the forces and phonopy 4.13 for the interpolation, with our own scripts for the force constants and sums", "known_error": "In our tests of r²SCAN on insulators without moments, the highest optical frequency at Γ, without any longitudinal shift, was typically 1.3% from the measured one (91 crystals) and the entropy at 298 K 1.2% (62), with nine in ten within about 6 and 4%, but one soft polar mode was 30% too low."}, "notes": ["The force constants are from frozen waves at 8 distinct wavevectors, on a superlattice that is at least 11 Å across.", "The LO–TO splitting is from Born charges and ε∞ found by perturbation theory with r²SCAN.", "The optical frequencies at Γ are without the shift of the longitudinal modes.", "The sums over the modes are given whether or not the crystal survives to each temperature, and leave out anharmonicity and thermal expansion.", "An instability between the calculated wavevectors could be missed, as could a weak one to a uniform strain.", "The Debye temperature is that of a Debye spectrum with the same mean frequency, and can lie far from the usual one, which rests on the sound waves.", "The dispersion's lines are in the reciprocal axes of the conventional cell, and run from Γ up to the wave that doubles the primitive cell. A point with * is interpolated, which is least sure for the lowest branches, and can make a real mode imaginary. At ζ = 0 the longitudinal modes have their shift for that direction. Only the lowest and the highest modes are listed, and … stands for the rest.", "Wavevectors q are in the reciprocal axes of the conventional cell.", "The remaining notes are on the crystal's structure and ground state.", "The gap in r²SCAN is typically 20 to 30% too narrow, by our tests."], "caution": "Some of these results are doubtful; see the notes after them.", "structure": {"cell": {"a": 5.524, "b": 7.889, "c": 9.917, "alpha": 75.34, "beta": 76.34, "gamma": 87.4}, "sites": [["Cs", "2i", 0.1919, 0.2514, 0.0885], ["Li", "2i", 0.3537, 0.1123, 0.7092], ["N", "2i", 0.1352, 0.605, 0.3489], ["N", "2i", 0.1507, 0.8444, 0.5512], ["H", "2i", 0.0224, 0.4655, 0.6391], ["H", "2i", 0.1099, 0.7731, 0.4857], ["H", "2i", 0.1926, 0.9708, 0.4945], ["H", "2i", 0.2827, 0.5244, 0.3606], ["S", "2i", 0.1976, 0.7429, 0.1882], ["S", "2i", 0.3941, 0.7595, 0.6127], ["O", "2i", 0.0237, 0.1481, 0.8138], ["O", "2i", 0.2439, 0.6482, 0.0764], ["O", "2i", 0.3234, 0.5784, 0.6866], ["O", "2i", 0.3858, 0.2271, 0.507], ["O", "2i", 0.4173, 0.8417, 0.1849], ["O", "2i", 0.4265, 0.867, 0.708]], "relaxed_in": "r²SCAN", "starting_structure": "a measured one from the Crystallography Open Database"}, "values": {"has_imaginary_modes": null, "highest_frequency_cm-1": 3488, "optical_frequencies_at_gamma_cm-1": [40, 47, 49, 52, 54, 66, 66, 71, 82, 84, 86, 89, 96, 97, 101, 105, 113, 116, 117, 127, 131, 133, 136, 144, 171, 175, 183, 341, 353, 356, 364, 371, 376, 384, 395, 398, 408, 415, 424, 432, 437, 515, 523, 535, 539, 546, 553, 556, 562, 568, 568, 574, 586, 593, 598, 606, 606, 777, 782, 810, 825, 912, 936, 942, 978, 1046, 1049, 1069, 1075, 1126, 1132, 1152, 1165, 1176, 1192, 1229, 1235, 1238, 1242, 1257, 1286, 1586, 1588, 1614, 1617, 3308, 3312, 3390, 3391, 3472, 3475, 3477, 3477], "highest_longitudinal_frequency_at_gamma_cm-1": 3483, "frequencies_at_zone_boundary_cm-1": {"q = (1/2, 0, 1/2)": [14, 43, 46, 48, 48, 53, 59, 64, 70, 73, 79, 85, 90, 93, 94, 99, 103, 110, 111, 117, 118, 128, 131, 131, 143, 145, 155, 168, 186, 191, 337, 348, 361, 370, 376, 378, 388, 395, 397, 404, 419, 430, 436, 437, 513, 521, 537, 544, 549, 556, 559, 559, 565, 572, 577, 582, 593, 595, 598, 612, 780, 805, 812, 837, 914, 937, 938, 978, 1047, 1060, 1067, 1075, 1128, 1132, 1144, 1169, 1188, 1194, 1217, 1220, 1264, 1269, 1275, 1280, 1584, 1584, 1610, 1621, 3310, 3311, 3385, 3386, 3472, 3473, 3486, 3488], "q = (0, 0, 1/2)": [21, 26, 36, 41, 45, 50, 53, 57, 57, 65, 70, 83, 85, 86, 87, 94, 97, 99, 106, 114, 117, 120, 130, 131, 135, 136, 142, 173, 173, 183, 341, 354, 355, 363, 376, 376, 385, 392, 402, 408, 415, 424, 438, 439, 515, 523, 535, 539, 546, 555, 556, 562, 567, 569, 576, 589, 597, 600, 606, 606, 779, 808, 810, 827, 912, 940, 942, 978, 1046, 1051, 1073, 1076, 1126, 1133, 1152, 1165, 1178, 1226, 1232, 1234, 1234, 1244, 1256, 1288, 1586, 1590, 1614, 1617, 3308, 3317, 3390, 3391, 3472, 3475, 3477, 3477], "q = (1/2, 0, 0)": [25, 42, 42, 45, 52, 57, 59, 67, 69, 72, 76, 85, 89, 91, 93, 100, 104, 109, 111, 116, 119, 128, 129, 132, 141, 145, 158, 170, 186, 190, 337, 349, 360, 369, 376, 378, 388, 394, 397, 403, 420, 430, 436, 437, 514, 520, 537, 544, 551, 554, 560, 561, 565, 572, 575, 583, 592, 595, 598, 611, 779, 807, 810, 836, 914, 938, 938, 978, 1047, 1059, 1067, 1075, 1129, 1132, 1144, 1170, 1188, 1195, 1217, 1220, 1264, 1266, 1274, 1284, 1584, 1584, 1610, 1621, 3310, 3310, 3385, 3386, 3472, 3473, 3486, 3488], "q = (0, 1/2, 0)": [25, 36, 38, 42, 52, 58, 61, 62, 63, 68, 73, 73, 78, 85, 85, 95, 97, 101, 107, 110, 116, 118, 125, 130, 131, 140, 140, 166, 181, 183, 341, 353, 355, 371, 374, 384, 390, 396, 407, 408, 415, 423, 434, 439, 509, 524, 536, 540, 555, 555, 562, 562, 568, 573, 575, 580, 590, 596, 608, 609, 782, 785, 813, 818, 917, 931, 942, 981, 1045, 1051, 1074, 1075, 1125, 1134, 1148, 1168, 1181, 1187, 1229, 1232, 1241, 1259, 1270, 1301, 1587, 1587, 1616, 1617, 3309, 3312, 3391, 3395, 3472, 3477, 3477, 3480], "q = (1/2, 1/2, 1/2)": [32, 47, 47, 50, 54, 55, 58, 60, 67, 70, 78, 80, 87, 93, 97, 98, 108, 109, 111, 111, 116, 126, 126, 134, 139, 155, 167, 168, 181, 185, 339, 352, 360, 363, 378, 381, 389, 393, 401, 402, 419, 427, 433, 437, 510, 530, 540, 543, 551, 552, 559, 565, 565, 570, 571, 586, 590, 597, 600, 608, 780, 798, 816, 834, 915, 934, 941, 979, 1047, 1062, 1067, 1073, 1130, 1133, 1140, 1168, 1180, 1208, 1223, 1224, 1246, 1251, 1289, 1294, 1582, 1585, 1611, 1620, 3310, 3311, 3385, 3386, 3472, 3473, 3486, 3488], "q = (1/2, 1/2, 0)": [37, 47, 50, 50, 51, 54, 60, 60, 62, 69, 74, 80, 91, 92, 98, 99, 105, 109, 112, 113, 116, 124, 127, 133, 140, 155, 166, 170, 181, 183, 339, 353, 360, 364, 378, 380, 388, 392, 401, 402, 419, 426, 433, 437, 510, 530, 540, 544, 552, 553, 562, 563, 565, 569, 571, 585, 592, 597, 599, 607, 779, 796, 817, 834, 915, 934, 941, 979, 1046, 1061, 1068, 1073, 1130, 1133, 1140, 1168, 1181, 1209, 1221, 1225, 1244, 1254, 1285, 1297, 1582, 1585, 1610, 1620, 3309, 3311, 3385, 3386, 3472, 3473, 3486, 3487], "q = (0, 1/2, 1/2)": [42, 43, 44, 48, 51, 58, 60, 64, 65, 65, 68, 72, 75, 84, 84, 96, 97, 99, 106, 107, 115, 116, 127, 129, 134, 139, 139, 165, 181, 184, 341, 353, 356, 375, 375, 380, 389, 392, 406, 408, 416, 424, 436, 444, 510, 524, 536, 540, 552, 556, 557, 560, 569, 576, 577, 579, 590, 594, 609, 610, 780, 785, 813, 825, 917, 931, 942, 982, 1045, 1051, 1070, 1079, 1126, 1133, 1148, 1165, 1183, 1193, 1232, 1236, 1238, 1258, 1277, 1294, 1586, 1586, 1616, 1617, 3310, 3314, 3392, 3392, 3472, 3477, 3477, 3478]}, "dispersion_cm-1": {"(ζ, 0, 0)": {"ζ = 0": [0, 0, 0, 40, 47, 49, 52, 54, 66, 70, 78, 82, 85, 86, 90, 96, 97, "…", 3391, 3472, 3476, 3477, 3483], "ζ = 1/4*": [28, 31, 35, 46, 47, 51, 55, 57, 63, 68, 82, 84, 86, 95, 98, "…", 3388, 3471, 3474, 3482, 3486], "ζ = 1/2": [25, 42, 42, 45, 52, 57, 59, 67, 69, 72, 76, 85, 89, 91, 93, "…", 3386, 3472, 3473, 3486, 3488]}, "(0, ζ, 0)": {"ζ = 0": [0, 0, 0, 40, 47, 49, 54, 55, 66, 66, 72, 82, 84, 86, 89, 96, 99, "…", 3395, 3472, 3477, 3477, 3479], "ζ = 1/4*": [13, 22, 35, 40, 48, 48, 54, 61, 64, 68, 71, 78, 82, 85, 90, "…", 3395, 3472, 3477, 3477, 3480], "ζ = 1/2": [25, 36, 38, 43, 52, 58, 61, 62, 63, 68, 73, 73, 78, 85, 85, "…", 3395, 3472, 3477, 3477, 3480]}, "(0, 0, ζ)": {"ζ = 0": [0, 0, 0, 40, 47, 49, 54, 54, 66, 66, 81, 82, 86, 86, 89, 96, 98, 102, "…", 3391, 3472, 3475, 3477, 3477], "ζ = 1/4*": [11, 19, 28, 38, 45, 48, 50, 58, 61, 69, 75, 83, 84, 85, 89, "…", 3391, 3472, 3475, 3477, 3477], "ζ = 1/2": [21, 26, 36, 41, 45, 50, 53, 57, 57, 65, 70, 83, 85, 86, 87, "…", 3391, 3472, 3475, 3477, 3477]}}, "density_of_states": {"bin_width_cm-1": 200, "percent_of_modes": [31, 9, 21, 4, 7, 10, 7, 2, 2, 0, 0, 0, 0, 0, 0, 0, 4, 4]}, "mean_frequency_cm-1": 801, "mean_frequency_by_element_cm-1": {"Cs": 56, "Li": 401, "N": 609, "H": 1719, "S": 662, "O": 489}, "debye_temperature_of_the_mean_frequency_K": 1536, "widest_gap_cm-1": 1687, "branch_groups": [{"branches": 30, "range_cm-1": [0, 191], "kinetic_energy_percent": {"O": 48, "Cs": 20, "N": 15, "S": 13}}, {"branches": 1, "range_cm-1": [337, 341], "kinetic_energy_percent": {"Li": 61, "O": 25}}, {"branches": 13, "range_cm-1": [348, 449], "kinetic_energy_percent": {"O": 37, "Li": 34, "H": 14, "N": 13}}, {"branches": 16, "range_cm-1": [509, 615], "kinetic_energy_percent": {"O": 50, "H": 21, "S": 14, "N": 13}}, {"branches": 4, "range_cm-1": [777, 837], "kinetic_energy_percent": {"N": 48, "S": 26, "H": 14, "O": 11}}, {"branches": 1, "range_cm-1": [912, 917], "kinetic_energy_percent": {"H": 60, "N": 19, "O": 12}}, {"branches": 2, "range_cm-1": [931, 943], "kinetic_energy_percent": {"H": 68, "N": 15, "O": 11}}, {"branches": 1, "range_cm-1": [978, 982], "kinetic_energy_percent": {"H": 76, "N": 13}}, {"branches": 4, "range_cm-1": [1045, 1080], "kinetic_energy_percent": {"O": 78, "S": 18}}, {"branches": 3, "range_cm-1": [1125, 1157], "kinetic_energy_percent": {"H": 58, "O": 27}}, {"branches": 1, "range_cm-1": [1164, 1170], "kinetic_energy_percent": {"H": 47, "O": 34, "S": 14}}, {"branches": 8, "range_cm-1": [1176, 1301], "kinetic_energy_percent": {"O": 42, "S": 40, "H": 16}}, {"branches": 2, "range_cm-1": [1582, 1592], "kinetic_energy_percent": {"H": 91}}, {"branches": 2, "range_cm-1": [1610, 1621], "kinetic_energy_percent": {"H": 92}}, {"branches": 2, "range_cm-1": [3308, 3321], "kinetic_energy_percent": {"H": 95}}, {"branches": 2, "range_cm-1": [3385, 3395], "kinetic_energy_percent": {"H": 96}}, {"branches": 4, "range_cm-1": [3471, 3488], "kinetic_energy_percent": {"H": 92}}], "zero_point_energy_meV_per_atom": 148.9, "vibrational_free_energy_meV_per_atom": {"50 K": 148, "100 K": 146, "200 K": 135, "298 K": 120, "600 K": 45, "1000 K": -100}, "vibrational_entropy_J_per_K_mol_atoms": {"50 K": 2.9, "100 K": 6.9, "200 K": 13.0, "298 K": 17.9, "600 K": 29.3, "1000 K": 39.6}, "isochoric_heat_capacity_J_per_K_mol_atoms": {"50 K": 4.4, "100 K": 7.0, "200 K": 10.8, "298 K": 13.7, "600 K": 18.8, "1000 K": 21.4}, "isochoric_specific_heat_at_298_K_J_per_g_K": 0.663, "mean_on_site_force_constant_N_per_m": {"Cs": 29, "Li": 71, "N": 708, "H": 261, "S": 1244, "O": 377}, "rms_displacement_along_one_axis_at_298_K_Å": null, "rms_displacement_along_one_axis_at_0_K_Å": null, "rms_displacement_by_axis_at_298_K_Å": null}, "ground_state": {"method": "r²SCAN", "program": "dft", "energy_above_hull_meV_per_atom": 73, "magnetic_order": "none"}, "notes_on_the_results": {"notes": ["The mode of 14 cm⁻¹ at q = (1/2, 0, 1/2) is within the calculation's noise of zero, and so might be imaginary.", "The zone's boundary is listed only where a wave doubles the cell. The softest mode there has 73% of its kinetic energy on O and 11% on Cs. O moves furthest.", "A mode at Γ or on the zone's boundary is too soft, beside the calculation's noise, to be sure of its frequency or that it's real, so the displacements are unsettled and may be far off, and the sums at 50 to 200 K are less sure than the rest."]}, "run_times": {"this_property": ["r²SCAN single point, 433 runs: from 5 s (32 atoms, 32 k-points) to 36 s (64 atoms, 16 k-points) on 16 vCPUs, summing to 2.2 h.", "r²SCAN DFPT permittivity and Born charges with their ground state (32 atoms, 24 k-points, further k-points of its own for the field's response): 28 s on 16 vCPUs (AMD EPYC).", "phonopy, phonon spectrum and thermal properties from given force constants (32 atoms): 16 s on 4 vCPUs (AMD EPYC).", "phonopy, phonon density of states from given force constants (32 atoms): 7 s on 4 vCPUs (AMD EPYC).", "phonopy, phonon dispersion from given force constants (32 atoms): 2 s on 4 vCPUs (AMD EPYC).", "Together these used 36 vCPU-hours."]}}